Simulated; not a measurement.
{"formula": "Ti5Mn4Sn", "space_group": "P4/mmm", "property": "magnetic ground state among collinear orders", "method": {"name": "r²SCAN", "program": "dft", "known_error": "On metals of V to Ni other than oxides and halides in our tests, it told rightly whether a magnet has a net moment or is an antiferromagnet in 82 of 96, made strong magnets' net moments 14% too large on average, and gave moments to 13 of 22 that have no magnetic order. Its competing phases and elements may have used any of our builds. Put on one zero, their energies agreed within 0.13 meV per atom in nine of ten, but about one magnetic run in fifty ended in another state."}, "notes": ["The moments are spins alone, and a site's is that within a sphere whose radius is about 0.4 of its atom's shortest bond.", "A label such as Ti1 counts that element's sites, in the structure's order.", "The values with spin–orbit coupling rest on a further run, with no atom moved and the spins started along c. All the others leave it out.", "Plain r²SCAN's moments in the antiferromagnetic metals that we tested were about right where the measured ones are large, but 1 to 2 μB too high where those are about 2 μB or less. Plain r²SCAN also gives moments, small or large, to many metals that have no magnetic order.", "r²SCAN's large moments on Mn made several metals' volumes over 5% too large in our tests."], "caution": "Some of these results are doubtful; see the notes after them.", "values": {"magnetic_order": "antiferromagnetic", "kind_of_order_is_decided_in_this_method": false, "net_moment_μB_per_formula_unit": 0.0, "site_moments_μB": {"Ti1": [1.12, -1.12], "Ti2": [1.06, -1.06], "Ti3": [0.92, -0.92], "Mn1": [3.09, -3.09], "Mn2": [2.69, -2.69]}, "with_spin_orbit": {"sizes_of_spin_moments_μB": {"Ti": {"from": 0.91, "to": 1.09}, "Mn": {"from": 2.75, "to": 3.12}}}, "without_it_on_the_same_k_points": {"sizes_of_spin_moments_μB": {"Ti": {"from": 0.91, "to": 1.09}, "Mn": {"from": 2.75, "to": 3.12}}}, "list_of_orders": [{"order": "the ground state's order (spins opposed in all of the Mn2–Ti2 pairs at 2.71 Å, all of the Mn1–Ti1 pairs at 2.71 Å, none of the Mn1–Mn1 pairs at 3.19 Å, all of the Mn2–Mn2 pairs at 6.34 Å and none at 6.38 Å)", "energy_meV_per_magnetic_atom": -1.4}, {"order": "spins opposed in all of the Mn2–Ti2 pairs at 2.71 Å, all of the Mn1–Ti1 pairs at 2.71 Å, none of the Mn1–Mn1 pairs at 3.19 Å, none of the Mn2–Mn2 pairs at 6.34 Å and none at 6.38 Å", "energy_meV_per_magnetic_atom": 0}, {"order": "spins opposed in all of the Mn2–Ti2 pairs at 2.71 Å, none of the Mn1–Mn1 pairs at 3.19 Å, all of the Mn2–Mn2 pairs at 6.34 Å and none at 6.38 Å (1.1 μB on only 2/3 of the Ti)", "energy_meV_per_magnetic_atom": 72}]}, "structure": {"cell": {"a": 3.189, "c": 15.46}, "sites": [["Ti", "1a", 0, 0, 0], ["Ti", "2g", 0, 0, 0.1973], ["Ti", "2g", 0, 0, 0.3812], ["Mn", "2h", 0.5, 0.5, 0.0972], ["Mn", "2h", 0.5, 0.5, 0.294], ["Sn", "1d", 0.5, 0.5, 0.5]], "relaxed_in": "r²SCAN", "starting_structure": "a calculated one from the Alexandria database"}, "ground_state": {"method": "r²SCAN", "program": "dft", "energy_above_hull_meV_per_atom": 69}, "notes_on_the_results": {"notes": ["By their coarse meshes of k-points, the list's energies can be several meV off.", "The magnetic order is undecided, since the lowest states are too close to rank with confidence. One of them has a net moment of 4.6 μB per formula unit, and the values are for another. Spins are parallel out to 6.05 Å, and opposed in 1/5 of the Mn2–Mn2 pairs at 6.38 Å and in none of the Mn1–Mn1 pairs at 6.38 Å.", "This is the lowest state found from 47 collinear starts. The list's distances and energies, per Mn, are from rougher runs with fewer k-points, on one structure close to the final one. With the two compared states relaxed and with the full k-points, this state lies 14.1 meV per Mn below the state that parallel spins led to. Some spins of a parallel start turned over by themselves, so there is no relaxed parallel state to compare with. The list leaves out further states, from +119 up."]}}